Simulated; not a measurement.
{"material": "amorphous SiO₂/largely crystalline HfO₂ with an oxide layer of 75% Ta and 25% Sc", "family": "dipole layers between amorphous silica and largely crystalline hafnia", "design": {"dopant": "Sc", "codopant": "Ta", "share": 75}, "added_cations_1e14_per_cm2": {"Sc": 1.81, "Ta": 5.44}, "method": "Learned potentials made this structure. NEP89 quenched the two films, and PET-MAD relaxed them, and then, with every mass set to 25 u, melted the middle of the stack at 5000 K, held it at 3200 K for 4.5 ps, cooled it to 1400 K in 9 ps and then to 100 K, and relaxed it. r²SCAN at 500 eV (PAW, Γ point, dipole correction) then relaxed it for up to 12 steps, towards 0.12 eV/Å. Atoms tagged 0 stayed where the potentials put them, and those tagged 2 moved as one body. The undoped stacks' and crystalline oxides' values were calculated beforehand in the DFT code, with the same PAW files. A threshold shift is the vacuum step of a blank, which is the same stack with a layer of HfO₂, less this stack's.", "check_against_measurements": "This method missed its check: for six elements, differences between mean shifts were 0.32 V off, where 0.25 was allowed and predicting no change gives 0.44. That supports a large change's direction, and not its size. The other quantities are unchecked. Measured with Sc alone, in other stacks: −0.05 V for a whole film of its oxide, with fixed charge taken out (Adachi et al., ECS Transactions 11(4), 157, 2007).", "limits": "There is no silicon channel, gate metal or fixed charge, and the layer was put at the interface by hand. The potentials have no explicit long-range electrostatics. PET-MAD's energies favour large dipoles more than r²SCAN's do, so it probably exaggerates differences between layers. The slab's free faces can set its gap. The melt's height is fixed by an assumed volume for each oxide, which the added thickness mostly repeats.", "note": "This is one small glass. Its step scatters from glass to glass by 0.6 to 1.2 V, depending on the layer, so only the mean of many is a prediction. A state's shares are as the DFT code divides it among the atoms, and another division would give other shares.", "zero_of_the_shifts": "The blank only adds HfO₂ to HfO₂, which should shift nothing, yet its vacuum step lies 0.26 ± 0.05 V from that of the stack with no layer, for an unknown cause. So the zero of these shifts is unsure by about that much, and those from the blank were mostly more negative than the measured ones. This layer's mean shift is negative from the blank and positive from the stack with no layer, so the calculation doesn't show which way it moves a threshold.", "threshold_shift_of_all_cells_V": {"mean": -0.075, "standard_error": 0.071, "cells": 124, "mean_from_the_stack_with_no_layer": 0.193}, "r2SCAN": {"vacuum_step_hafnia_less_silica_eV": -2.39, "slab_gap_eV": 3.895, "highest_filled_state_shares": {"O": 0.94, "Si": 0.0, "Hf": 0.0, "Ta": 0.04, "Sc": 0.02}, "lowest_empty_state_shares": {"O": 0.37, "Si": 0.0, "Hf": 0.29, "Ta": 0.33, "Sc": 0.0}, "threshold_shift_V": 0.764, "largest_force_left_eV_per_angstrom": 0.1, "dopants": {"Sc": {"effective_coordination_number": 5.39, "oxygen_bond_angstrom": 2.095, "share_of_its_oxygens_on_Si": 0.08, "share_of_its_oxygens_on_Hf": 0.58}, "Ta": {"effective_coordination_number": 4.85, "oxygen_bond_angstrom": 1.925, "share_of_its_oxygens_on_Si": 0.29, "share_of_its_oxygens_on_Hf": 0.54}}, "Si_O_Si_bridges": 43, "oxygens_on_one_Si": 10, "O_O_bonds": 0}, "structure_from_the_learned_potentials": {"cell_angstrom": [10.5, 10.5, 30.0], "elements": "O Si O O O O O O O O O O O Si Si Si O O Si Si O O O O Si Si O Si Si O Si O Si O O O O Si O Si Si O O O Si O O O O O Si O O O O O O O Si O Si O Si O O Si Si Si Si O O O O Hf O O O Hf O O O Hf O O Hf O O Hf Hf O O Hf O O O O Hf O O O O Hf Hf O Hf O Hf Hf O Hf O O O Hf O O Hf O O Hf O O O Hf Hf O Hf O O O O Hf Hf O O Hf O O O O O Hf O O Ta O Ta O O O O O Ta O Ta O O O O O Sc Ta O O Ta O Sc O O O", "tags": "10011000111011110011001000001110011011000111110101101001111000011100110012112122211122112221111112212122222121121222112122112111221221122111222111111111111111111111111111", "positions_angstrom": [[3.13, 8.377, 16.659], [8.002, 7.991, 6.335], [7.133, 3.147, 7.706], [8.046, 6.413, 9.656], [1.345, 6.056, 10.902], [8.863, 3.274, 5.798], [6.727, 7.056, 5.948], [1.797, 2.548, 8.785], [8.533, 7.567, 12.679], [5.632, 7.884, 17.026], [1.654, 3.869, 12.553], [3.029, 1.208, 6.871], [9.385, 10.131, 12.356], [5.772, 10.256, 13.278], [1.357, 2.67, 13.612], [6.708, 6.717, 16.525], [7.755, 9.486, 5.673], [6.931, 1.698, 5.449], [4.966, 4.376, 11.447], [2.635, 10.457, 13.49], [6.109, 5.636, 8.081], [7.339, 0.576, 7.809], [0.1, 3.742, 10.442], [2.779, 5.827, 8.686], [5.842, 5.8, 6.494], [6.678, 1.872, 8.576], [9.803, 2.257, 8.254], [6.895, 0.259, 6.25], [4.525, 8.948, 9.808], [3.42, 4.02, 14.905], [0.634, 4.763, 11.618], [10.271, 7.116, 8.466], [10.006, 3.238, 6.935], [1.585, 10.221, 12.256], [4.668, 2.82, 10.988], [5.298, 10.439, 6.253], [6.152, 5.104, 10.614], [5.501, 1.39, 11.043], [10.113, 4.796, 7.381], [2.876, 5.554, 7.087], [8.895, 7.682, 9.124], [6.862, 1.738, 10.168], [5.445, 4.352, 13.024], [4.894, 10.366, 10.653], [8.342, 8.972, 11.906], [0.124, 1.797, 12.99], [8.03, 8.326, 7.919], [3.741, 5.372, 11.127], [1.516, 6.285, 6.502], [4.144, 9.91, 13.242], [0.178, 0.527, 11.983], [4.183, 9.732, 8.418], [5.88, 1.243, 12.606], [0.881, 2.665, 6.286], [4.234, 6.1, 6.363], [8.822, 8.748, 10.346], [2.84, 7.088, 13.915], [3.271, 7.957, 10.272], [2.8, 6.358, 10.24], [3.01, 3.944, 6.893], [10.464, 6.344, 7.042], [6.355, 4.455, 5.678], [4.367, 0.51, 7.456], [9.966, 5.327, 12.582], [0.191, 1.081, 10.448], [6.443, 6.278, 9.535], [2.219, 2.569, 7.205], [7.271, 3.165, 6.093], [0.34, 2.414, 9.535], [5.718, 7.777, 9.725], [9.401, 7.14, 6.036], [5.075, 1.674, 8.359], [7.615, 7.124, 20.79], [9.304, 10.058, 24.123], [3.971, 4.961, 20.581], [10.164, 6.643, 18.698], [5.803, 8.594, 22.73], [2.188, 10.409, 16.801], [2.304, 0.817, 22.543], [2.304, 3.343, 22.732], [7.554, 0.852, 24.499], [7.171, 8.598, 18.741], [2.571, 9.643, 18.726], [7.853, 4.58, 20.305], [7.553, 7.476, 23.02], [4.052, 6.102, 24.491], [8.772, 4.561, 14.801], [9.194, 0.315, 20.494], [2.304, 10.06, 24.124], [4.055, 8.91, 24.551], [9.302, 0.812, 22.54], [6.043, 5.694, 20.435], [7.479, 10.078, 17.331], [3.929, 3.34, 17.352], [5.862, 1.711, 18.683], [5.82, 5.423, 16.032], [5.924, 0.729, 16.508], [4.054, 0.852, 24.495], [2.304, 8.593, 22.732], [5.766, 4.21, 19.078], [5.804, 6.069, 22.538], [5.639, 0.501, 20.429], [4.053, 2.227, 23.024], [9.304, 3.338, 22.735], [5.804, 4.811, 24.12], [7.551, 3.662, 24.55], [4.052, 7.478, 23.021], [0.634, 8.321, 18.952], [7.553, 8.91, 24.546], [2.026, 5.652, 20.394], [7.328, 9.847, 20.462], [0.555, 3.659, 24.55], [0.297, 4.47, 20.388], [5.805, 10.061, 24.123], [9.305, 8.589, 22.732], [0.551, 6.1, 24.5], [0.688, 2.734, 19.072], [4.024, 9.918, 20.959], [9.307, 6.062, 22.539], [2.33, 0.326, 20.524], [2.298, 6.066, 22.541], [4.054, 3.661, 24.549], [5.984, 2.481, 15.496], [9.359, 5.956, 20.346], [0.553, 7.472, 23.025], [8.082, 3.569, 17.347], [7.44, 2.963, 19.112], [2.254, 4.254, 18.889], [0.554, 8.909, 24.551], [7.553, 6.103, 24.491], [7.542, 6.716, 17.936], [2.303, 4.81, 24.123], [7.552, 2.225, 23.025], [0.573, 7.132, 20.959], [4.318, 2.136, 20.868], [0.554, 2.224, 23.024], [5.804, 3.344, 22.729], [0.189, 3.81, 17.392], [9.211, 1.616, 18.917], [0.499, 1.782, 20.889], [5.806, 0.818, 22.542], [9.304, 4.809, 24.123], [0.552, 0.85, 24.495], [5.266, 7.264, 19.529], [9.084, 6.342, 13.998], [5.304, 9.698, 18.728], [4.005, 3.328, 19.19], [4.004, 0.567, 16.582], [1.958, 9.741, 14.819], [6.806, 9.366, 12.333], [6.218, 10.256, 14.81], [9.217, 9.258, 18.986], [9.418, 3.29, 16.037], [2.584, 7.189, 19.192], [5.205, 4.046, 14.89], [7.696, 6.991, 15.26], [0.841, 3.226, 15.057], [0.016, 7.202, 14.714], [7.533, 1.858, 20.897], [2.544, 1.842, 19.207], [9.492, 0.1, 17.234], [4.067, 8.265, 18.319], [0.495, 9.091, 17.046], [9.051, 1.492, 15.83], [1.884, 7.544, 15.282], [0.819, 1.196, 17.476], [2.168, 4.146, 16.528], [0.595, 9.782, 20.478], [2.594, 1.586, 13.774], [1.954, 6.04, 16.381]]}, "structure_after_r2SCAN": {"cell_angstrom": [10.5, 10.5, 30.0], "elements": "O Si O O O O O O O O O O O Si Si Si O O Si Si O O O O Si Si O Si Si O Si O Si O O O O Si O Si Si O O O Si O O O O O Si O O O O O O O Si O Si O Si O O Si Si Si Si O O O O Hf O O O Hf O O O Hf O O Hf O O Hf Hf O O Hf O O O O Hf O O O O Hf Hf O Hf O Hf Hf O Hf O O O Hf O O Hf O O Hf O O O Hf Hf O Hf O O O O Hf Hf O O Hf O O O O O Hf O O Ta O Ta O O O O O Ta O Ta O O O O O Sc Ta O O Ta O Sc O O O", "tags": "10011000111011110011001000001110011011000111110101101001111000011100110012112122211122112221111112212122222121121222112122112111221221122111222111111111111111111111111111", "positions_angstrom": [[3.492, 8.346, 16.397], [8.002, 7.991, 6.335], [7.133, 3.147, 7.706], [8.052, 6.429, 9.677], [1.41, 6.039, 10.863], [8.863, 3.274, 5.798], [6.727, 7.056, 5.948], [1.797, 2.548, 8.785], [8.633, 7.554, 12.711], [5.959, 7.755, 16.894], [1.799, 3.82, 12.383], [3.029, 1.208, 6.871], [9.546, 10.062, 12.373], [5.908, 10.165, 13.156], [1.6, 2.605, 13.433], [6.96, 6.493, 16.496], [7.755, 9.486, 5.673], [6.931, 1.698, 5.449], [5.039, 4.369, 11.467], [2.811, 10.378, 13.27], [6.109, 5.636, 8.081], [7.339, 0.576, 7.809], [0.098, 3.708, 10.405], [2.779, 5.827, 8.686], [5.842, 5.8, 6.494], [6.678, 1.872, 8.576], [9.803, 2.257, 8.254], [6.895, 0.259, 6.25], [4.559, 8.95, 9.795], [3.553, 3.844, 14.649], [0.728, 4.718, 11.518], [10.271, 7.116, 8.466], [10.006, 3.238, 6.935], [1.735, 10.144, 12.067], [4.703, 2.812, 11.023], [5.298, 10.439, 6.253], [6.205, 5.082, 10.6], [5.544, 1.392, 11.039], [10.113, 4.796, 7.381], [2.876, 5.554, 7.087], [8.895, 7.682, 9.124], [6.892, 1.752, 10.161], [5.603, 4.305, 13.02], [4.936, 10.377, 10.627], [8.481, 8.938, 11.885], [0.334, 1.719, 12.903], [8.03, 8.326, 7.919], [3.822, 5.378, 11.123], [1.516, 6.285, 6.502], [4.3, 9.779, 13.104], [0.31, 0.453, 11.896], [4.183, 9.732, 8.418], [5.972, 1.192, 12.586], [0.881, 2.665, 6.286], [4.234, 6.1, 6.363], [8.945, 8.739, 10.338], [3.065, 7.064, 13.667], [3.314, 7.956, 10.267], [2.87, 6.354, 10.232], [3.01, 3.944, 6.893], [10.464, 6.344, 7.042], [6.355, 4.455, 5.678], [4.367, 0.51, 7.456], [10.076, 5.28, 12.489], [0.218, 1.023, 10.381], [6.455, 6.272, 9.531], [2.219, 2.569, 7.205], [7.271, 3.165, 6.093], [0.345, 2.383, 9.509], [5.746, 7.777, 9.71], [9.401, 7.14, 6.036], [5.075, 1.674, 8.359], [8.038, 7.089, 20.516], [9.718, 9.969, 23.815], [4.364, 4.876, 20.206], [10.419, 6.612, 18.394], [6.218, 8.506, 22.421], [2.521, 10.368, 16.545], [2.718, 0.729, 22.235], [2.719, 3.254, 22.423], [7.969, 0.763, 24.19], [7.527, 8.528, 18.568], [2.907, 9.586, 18.464], [8.236, 4.481, 20.09], [7.967, 7.387, 22.711], [4.466, 6.014, 24.182], [8.991, 4.453, 14.637], [9.568, 0.227, 20.208], [2.718, 9.971, 23.816], [4.469, 8.822, 24.242], [9.716, 0.723, 22.232], [6.466, 5.694, 20.036], [7.844, 9.942, 17.109], [4.397, 3.456, 16.985], [6.205, 1.683, 18.404], [6.042, 5.312, 15.886], [6.24, 0.589, 16.331], [4.468, 0.763, 24.186], [2.718, 8.504, 22.424], [6.168, 4.137, 18.794], [6.219, 5.98, 22.23], [5.992, 0.455, 20.136], [4.468, 2.138, 22.715], [9.718, 3.249, 22.426], [6.218, 4.723, 23.811], [7.965, 3.573, 24.241], [4.467, 7.39, 22.713], [0.976, 8.233, 18.699], [7.967, 8.821, 24.238], [2.422, 5.559, 20.084], [7.665, 9.774, 20.201], [0.969, 3.57, 24.241], [0.698, 4.396, 20.083], [6.219, 9.972, 23.815], [9.72, 8.5, 22.423], [0.965, 6.011, 24.191], [1.062, 2.65, 18.755], [4.391, 9.868, 20.639], [9.722, 5.973, 22.23], [2.699, 0.292, 20.206], [2.712, 5.978, 22.232], [4.469, 3.573, 24.241], [6.298, 2.325, 15.314], [9.737, 5.846, 20.058], [0.968, 7.384, 22.716], [8.425, 3.538, 17.147], [7.82, 2.899, 18.875], [2.626, 4.16, 18.566], [0.969, 8.82, 24.242], [7.968, 6.014, 24.182], [7.598, 6.405, 18.034], [2.718, 4.722, 23.814], [7.967, 2.136, 22.716], [0.969, 7.036, 20.641], [4.673, 2.08, 20.564], [0.968, 2.135, 22.715], [6.218, 3.256, 22.42], [0.486, 3.765, 17.17], [9.577, 1.528, 18.651], [0.932, 1.707, 20.581], [6.221, 0.73, 22.234], [9.718, 4.721, 23.815], [0.966, 0.761, 24.186], [5.528, 7.348, 19.449], [9.304, 6.29, 13.926], [5.673, 9.699, 18.405], [4.404, 3.276, 18.844], [4.298, 0.576, 16.365], [2.154, 9.677, 14.611], [6.935, 9.338, 12.176], [6.403, 10.06, 14.67], [9.568, 9.179, 18.753], [9.71, 3.191, 15.8], [2.924, 7.097, 18.869], [5.354, 3.864, 14.871], [8.081, 6.848, 15.397], [1.086, 3.151, 14.881], [0.292, 7.132, 14.543], [7.923, 1.75, 20.615], [2.958, 1.769, 18.823], [9.816, 0.003, 16.956], [4.402, 8.242, 18.087], [0.84, 9.007, 16.811], [9.279, 1.401, 15.614], [2.161, 7.511, 15.064], [1.131, 1.143, 17.185], [2.433, 4.123, 16.285], [0.972, 9.715, 20.209], [2.822, 1.502, 13.547], [2.266, 6.015, 16.175]]}, "run_times": ["melt and quench of 2 cells with the learned potential PET-MAD, 64 runs (170 atoms): 2,195 to 5,505 s each on 4 vCPUs (AMD EPYC, Intel Xeon).", "r²SCAN relaxation, 126 runs (170 atoms): 146 to 971 s each on 16 vCPUs (AMD EPYC, Intel Xeon).", "HSE06 single point, 4 runs (170 atoms): 446 to 531 s each on 16 vCPUs (AMD EPYC)."]}